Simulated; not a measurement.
{"material": "amorphous Hf₅₈Zr₃₄Ti₈ oxide", "family": "amorphous high-κ oxides", "design": {"base": "Hf", "second": "Zr", "second_percent": 34, "third": "Ti", "third_percent": 8, "fourth": null, "fourth_percent": 0, "nitrogen": 0}, "nominal_atomic_percent": {"Hf": 19.33, "O": 66.67, "Ti": 2.67, "Zr": 11.33}, "method": "One cell of this glass, which learned potentials quenched from the melt and DFT then relaxed. One cell's values scatter about the glass's. Springs kept the hot anions from pairing. So fast a quench leaves more disorder than a real glass has, and the composition may really crystallise or unmix. VASP then calculated the cells in r²SCAN+rVV10 at one k-point, without spin. A cell counts as relaxed if no force is over 0.15 eV/Å. A learned potential proposes how the ions follow a strain or a field, and directions in which it slides are pinned. That can leave one cell's modulus a fifth too high. The moduli are Voigt's averages, an upper bound. Neighbours are counted within 1.32 times the cation's usual distance to its three nearest anions, and their means are over the cations. The mean bond length averages each kind of bond's median. The formation energy is from the elements' crystals and molecules, whose runs had their own cutoff and k-meshes, with no correction. The electrons' responses are plain r²SCAN's. The spectrum is of independent electrons on a finer mesh, with the empty bands raised by HSE06's shift. Tauc's line is fitted where α is 30,000 to 200,000 per cm, and no gap is given where it ends well below the cells' lowest transitions. The index is at 633 nm, from ε∞ in a finite field, with that spectrum's dispersion.", "check_against_measurements": {"summary": "Against measurements on dense films and bulk glasses of oxides and oxynitrides, this method's mean error, and its root-mean-square error in a change, were: density 1% low and 5% (45 cases); Young's modulus 18% low and 21% (29 cases); index 1% high and 3% (34 cases); dielectric constant κ 3% low and 37% (76 cases); Tauc gap 13% low and 23% (31 cases, and 1 with no value). Over amorphous materials of all sorts, they were 1% high and 2% for 50 bond lengths, and 1% high and 13% for 53 coordination numbers. No formation energy or thermal conductivity was compared.", "properties": {"density": {"bar": "met", "least_change_taken_as_resolved": "12%"}, "Young's modulus": {"bar": "missed, with an error in a change of 21% (23% among films), against a bar of 11% and 64% for predicting no change", "least_change_taken_as_resolved": "26%"}, "refractive index": {"bar": "missed, with an error in a change of 4.1% among films, against a bar of 3.5% and 19% for predicting no change", "least_change_taken_as_resolved": "7%"}, "dielectric constant κ": {"bar": "missed, with an error in a change of 37% (45% among films), against a bar of 15% and 90% for predicting no change", "least_change_taken_as_resolved": "57%"}, "Tauc gap": {"bar": "missed, with an error in a change of 23%, against a bar of 9% and 39% for predicting no change", "least_change_taken_as_resolved": "26%"}, "mean bond length": {"bar": "missed, with an error in a change of 2.7% among films, against a bar of 2% and 22% for predicting no change", "least_change_taken_as_resolved": "4%"}, "mean coordination number": {"bar": "missed, with an error in a change of 13% (15% among films), against a bar of 10% and 69% for predicting no change", "least_change_taken_as_resolved": "17%"}}}, "known_limit": "In the comparison with measurements, five of nine films with much La or Zr had a calculated κ of 1.6 to 1.8 times the measured one, though two of LaLuO₃ had a third too little. So a rise in κ that comes from adding either may not be real.", "atoms_in_the_cell": {"Hf": 19, "O": 66, "Ti": 3, "Zr": 11}, "density_g_per_cm3": 7.638, "youngs_modulus_gpa": 146.172, "mean_coordination": 6.303, "mean_bond_length_angstrom": 2.098, "formation_energy_ev_per_atom": -3.667, "static_dielectric_constant": 21.113, "refractive_index": 2.145, "tauc_gap_ev": 4.519, "bulk_modulus_gpa": 138.098, "shear_modulus_gpa": 55.218, "electronic_dielectric_constant": 4.451, "hse06_gap_between_levels_at_gamma_ev": 4.598, "failures": [], "structure_from_the_learned_potential": {"cubic_cell_side_angstrom": 10.698, "positions_angstrom": {"Hf": [[3.013, 0.324, 2.367], [3.067, 8.576, 0.015], [6.386, 6.955, 0.652], [0.281, 0.398, 10.167], [3.874, 5.402, 9.91], [3.074, 2.105, 9.922], [9.407, 8.898, 4.255], [8.712, 6.78, 6.8], [8.545, 0.871, 2.447], [5.77, 0.024, 10.483], [0.482, 2.689, 1.993], [3.733, 6.723, 6.955], [8.356, 8.874, 9.397], [0.029, 9.23, 7.079], [8.981, 5.296, 0.265], [6.187, 3.652, 0.822], [0.863, 6.624, 9.338], [3.152, 3.259, 6.856], [1.045, 5.793, 5.464]], "O": [[10.461, 6.844, 0.54], [1.751, 1.658, 3.328], [10.156, 5.003, 9.283], [1.903, 9.325, 7.322], [2.044, 6.127, 3.646], [7.626, 2.469, 7.867], [9.966, 10.293, 8.535], [4.893, 0.657, 3.37], [4.255, 9.301, 1.761], [1.174, 8.533, 10.037], [4.628, 6.178, 3.421], [7.269, 7.754, 7.814], [7.731, 10.155, 3.914], [4.1, 1.831, 8.152], [6.708, 7.64, 2.576], [2.018, 7.783, 1.771], [1.417, 2.052, 0.386], [3.059, 5.081, 5.678], [5.568, 6.562, 5.962], [4.991, 3.637, 2.565], [7.183, 4.792, 4.442], [2.99, 7.109, 8.914], [7.463, 2.081, 5.064], [9.723, 1.424, 0.952], [10.337, 7.534, 5.735], [1.948, 5.565, 0.045], [4.19, 9.822, 9.511], [1.184, 3.514, 5.981], [2.47, 9.756, 3.792], [9.867, 2.182, 3.6], [7.347, 5.301, 1.546], [8.49, 9.584, 6.413], [4.093, 3.617, 0.079], [10.349, 4.953, 4.222], [2.484, 7.492, 5.569], [10.359, 7.628, 2.935], [1.119, 5.808, 7.464], [5.117, 8.635, 4.466], [7.253, 2.479, 2.379], [4.486, 8.666, 7.172], [1.889, 3.297, 8.541], [9.865, 7.673, 8.275], [5.868, 5.282, 10.243], [9.992, 10.037, 2.675], [7.801, 7.498, 5.044], [10.684, 10.256, 5.286], [5.995, 0.074, 6.518], [4.067, 4.874, 7.957], [4.285, 3.05, 5.038], [9.797, 2.153, 6.28], [2.429, 1.222, 6.274], [2.014, 4.048, 2.359], [8.065, 3.605, 10.43], [10.241, 4.4, 1.564], [6.976, 10.688, 1.455], [1.531, 10.206, 1.102], [6.308, 1.962, 10.365], [9.189, 4.828, 6.664], [4.339, 7.045, 0.416], [6.554, 8.813, 10.477], [10.008, 2.086, 9.14], [4.038, 0.972, 0.655], [1.994, 0.504, 9.105], [8.11, 6.969, 10.258], [9.623, 9.469, 0.204], [7.459, 0.094, 9.105]], "Ti": [[0.174, 8.735, 1.43], [8.072, 2.026, 9.483], [6.328, 6.38, 4.239]], "Zr": [[0.994, 5.868, 1.921], [6.012, 9.539, 2.889], [5.813, 2.324, 3.904], [3.507, 4.503, 3.679], [3.428, 10.516, 7.633], [7.831, 0.855, 6.643], [6.266, 8.761, 6.265], [10.67, 3.572, 7.894], [0.795, 1.443, 5.156], [8.931, 3.718, 4.884], [3.16, 7.954, 3.683]]}}, "structure_relaxed_by_dft": {"cubic_cell_side_angstrom": 10.674, "positions_angstrom": {"Hf": [[3.015, 0.364, 2.347], [3.072, 8.566, 0.025], [6.394, 6.953, 0.664], [0.306, 0.344, 10.148], [3.889, 5.418, 9.918], [3.057, 2.134, 9.901], [9.369, 8.853, 4.237], [8.669, 6.74, 6.791], [8.525, 0.845, 2.437], [5.755, 0.032, 10.445], [0.468, 2.674, 1.991], [3.566, 6.742, 6.973], [8.344, 8.851, 9.364], [0.036, 9.17, 7.04], [8.972, 5.294, 0.217], [6.186, 3.645, 0.84], [0.879, 6.637, 9.316], [3.14, 3.284, 6.847], [1.005, 5.763, 5.423]], "O": [[10.429, 6.831, 0.533], [1.756, 1.675, 3.332], [10.147, 5.011, 9.19], [1.901, 9.291, 7.341], [2.02, 6.099, 3.635], [7.71, 2.521, 7.882], [9.949, 10.238, 8.502], [4.883, 0.677, 3.365], [4.246, 9.312, 1.727], [1.144, 8.55, 10.028], [4.604, 6.163, 3.392], [7.232, 7.727, 7.791], [7.72, 10.125, 3.889], [4.103, 1.862, 8.141], [6.688, 7.64, 2.58], [2.009, 7.756, 1.758], [1.427, 2.003, 0.416], [3.033, 5.078, 5.647], [5.474, 6.547, 5.934], [4.993, 3.631, 2.574], [7.148, 4.758, 4.478], [3.013, 7.158, 8.983], [7.448, 2.06, 5.109], [9.698, 1.394, 0.938], [10.274, 7.481, 5.704], [1.938, 5.551, 0.039], [4.189, 9.798, 9.479], [1.157, 3.542, 5.998], [2.485, 9.757, 3.758], [9.839, 2.138, 3.593], [7.36, 5.298, 1.536], [8.487, 9.553, 6.389], [4.106, 3.623, 0.095], [10.342, 4.883, 4.109], [2.421, 7.512, 5.501], [10.341, 7.575, 2.93], [1.311, 6.007, 7.413], [5.086, 8.624, 4.451], [7.263, 2.486, 2.412], [4.427, 8.637, 7.152], [1.86, 3.3, 8.532], [9.835, 7.635, 8.244], [5.886, 5.278, 10.22], [9.977, 9.989, 2.667], [7.75, 7.473, 5.054], [0.008, 10.186, 5.247], [5.965, 0.066, 6.525], [4.014, 4.9, 7.953], [4.248, 3.033, 5.038], [9.788, 2.091, 6.27], [2.403, 1.235, 6.282], [2.006, 4.026, 2.33], [8.064, 3.585, 10.424], [10.223, 4.362, 1.488], [6.949, 0.012, 1.443], [1.538, 10.176, 1.11], [6.313, 1.964, 10.348], [9.291, 4.826, 6.587], [4.353, 7.036, 0.469], [6.55, 8.809, 10.457], [10.023, 2.027, 9.146], [4.043, 0.985, 0.634], [2.014, 0.507, 9.087], [8.1, 6.964, 10.207], [9.582, 9.437, 0.209], [7.436, 0.105, 9.027]], "Ti": [[0.174, 8.695, 1.432], [8.081, 2.017, 9.506], [6.274, 6.36, 4.263]], "Zr": [[0.955, 5.833, 1.93], [5.987, 9.541, 2.881], [5.813, 2.335, 3.94], [3.483, 4.483, 3.664], [3.428, 10.511, 7.611], [7.813, 0.827, 6.709], [6.206, 8.721, 6.259], [10.614, 3.486, 7.877], [0.788, 1.401, 5.14], [8.905, 3.684, 4.843], [3.144, 7.936, 3.655]]}}, "run_times": ["melt and quench on the learned potential PET-MAD-S 1.6 (with VASP's single points, to correct its pressure), 6 runs (99 to 102 atoms): 7,155 to 9,277 s each on 4 vCPUs (AMD EPYC).", "r²SCAN+rVV10 relaxation in VASP, 6 runs (99 to 102 atoms): 517 to 2,470 s each on 16 vCPUs (AMD EPYC).", "r²SCAN response to a field in VASP, 4 runs (99 to 102 atoms): 1,044 to 2,633 s each on 16 vCPUs (AMD EPYC, Intel Xeon).", "r²SCAN+rVV10 force constants in VASP, 4 runs (99 to 102 atoms): 600 to 1,123 s each on 16 vCPUs (Intel Xeon).", "r²SCAN+rVV10 elastic constants in VASP, 6 runs (99 to 102 atoms): 1,184 to 1,765 s each on 16 vCPUs (AMD EPYC, Intel Xeon).", "HSE06 levels in VASP, 4 runs (99 to 102 atoms): 249 to 367 s each on 16 vCPUs (AMD EPYC, Intel Xeon).", "r²SCAN optical spectrum in VASP, 4 runs (99 to 102 atoms): 760 to 1,084 s each on 16 vCPUs (AMD EPYC, Intel Xeon)."]}